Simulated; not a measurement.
{"formula": "Co2MnSi", "space_group": "Fm-3m", "property": "relaxed structure and ground state", "method": {"name": "r²SCAN", "program": "ABINIT 10.8.3", "in_general": "The crystal is relaxed with density functional theory in ABINIT, a plane-wave PAW code, using r²SCAN, a meta-GGA functional, with spin. DFT starts from a learned potential's guess (PET-MAD or PET-OMat) where that lies near the starting structure, and from the starting structure too where the guess goes far. A few collinear magnetic orders are tried wherever a moment survives, and the relaxation keeps the starting symmetry unless such an order lowers it. All this is at 0 K, for perfectly ordered crystals, without zero-point energy, spin–orbit coupling, a Hubbard U or long-range dispersion forces. ABINIT's PAW files are the JTH set, which was made with PBE.", "caveats": ["r²SCAN puts the magnetic metals Cr, Fe and Co too low in energy beside many of their compounds, so one that has been made can seem unstable, most of all where that element is among its competing phases. In our tests, the formation energies of CoSb, Co₂P, Zr₂Co, HfCo₂, FeGe, FeSi and Cr₃Si lay about 0.1 to 0.2 eV per atom above measured ones, but those of Pt's alloys with Cr or Fe (CrPt₃, FePt, FePt₃ and Fe₃Pt) lay about as far below."]}, "notes": ["r²SCAN puts the magnetic metals Cr, Fe and Co too low in energy beside many of their compounds, so one that has been made can seem unstable, most of all where that element is among its competing phases. In our tests, the formation energies of CoSb, Co₂P, Zr₂Co, HfCo₂, FeGe, FeSi and Cr₃Si lay about 0.1 to 0.2 eV per atom above measured ones, but those of Pt's alloys with Cr or Fe (CrPt₃, FePt, FePt₃ and Fe₃Pt) lay about as far below."], "values": {"volume_Å3_per_atom": 10.92, "density_g_per_cm3": 7.64, "formation_energy_eV_per_atom": -0.485, "band_gap_eV": 0.0, "magnetic_order": "ferromagnetic", "net_spin_moment_μB_per_formula_unit": 5.0, "largest_atomic_spin_moment_μB": 3.09}, "structure": {"cell": {"a": 5.591}, "sites": [["Co", "8c", 0.25, 0.25, 0.25], ["Mn", "4a", 0, 0, 0], ["Si", "4b", 0.5, 0.5, 0.5]], "relaxed_in": "r²SCAN", "starting_structure": "a calculated one from the Materials Project", "before_relaxation": {"space_group": "Fm-3m", "cell": {"a": 5.585}, "sites": [["Co", "8c", 0.25, 0.25, 0.25], ["Mn", "4a", 0, 0, 0], ["Si", "4b", 0.5, 0.5, 0.5]]}}, "notes_on_the_results": {"notes": ["Relaxed Co₂MnSi: space group Fm-3m, 4 atoms in the primitive cell, 10.92 Å³ per atom, 7.64 g/cm³", "Neighbours: Co has 4 Si at 2.42 Å, 4 Mn at 2.42 Å and 6 Co at 2.80 Å. Mn has 8 Co at 2.42 Å and 6 Si at 2.80 Å. Si has 8 Co at 2.42 Å and 6 Mn at 2.80 Å. The shortest Mn–Mn distance is 3.95 Å and Si–Si 3.95 Å.", "Formation energy: −0.485 eV per atom, from ferromagnetic fcc Co (space group Fm-3m, lower in r²SCAN than its usual form), antiferromagnetic δ-Mn (space group Im-3m, lower in r²SCAN than its usual form) and Si (space group Fd-3m).", "Magnetism: ferromagnetic, with a net moment of 5.00 μB per formula unit (μ₀M = 1.334 T). The moments within atomic spheres, whose radii are about 0.4 of each atom's shortest bond and so grow with it, are Co 1.08, Mn 3.09, Si −0.07 μB.", "This is the lowest state found from seven collinear starts (one more did not converge). On the structure relaxed from parallel spins, rougher runs with fewer k-points give the states these energies in meV per Co or Mn atom, by the share of pairs that are opposed: parallel, 0; 1/4 of Co–Mn at 2.42 Å, 1/3 of Co–Co at 2.79 Å and half of Mn–Mn at 3.95 Å, +148; 1/4 of Co–Mn at 2.42 Å, half of Co–Co at 2.79 Å and half of Mn–Mn at 3.95 Å, +187. With each relaxed and with the full k-points, the best other state of short period lies 179 meV per Co or Mn atom higher. An order that turns over less often, as with two layers up and two down, or unevenly, as with one spin in four, lies closer to parallel spins, at +148 meV per Co or Mn atom in the rougher runs, but isn't counted as the best other state. The list leaves out further states, from +213 up.", "Band gap (r²SCAN): none, so it is a metal. The density of states at the Fermi level, averaged over about 0.1 eV, is 0.27 per eV per atom. Its spin polarisation is 100%, in favour of the majority spin. It is a half-metal: the minority spin has a gap of 1.65 eV, with the Fermi level 0.21 eV above the gap's lower edge."]}, "run_times": {"this_calculation": ["ABINIT, r²SCAN single point, 9 runs (spin-polarised): from 1.8 min (4 atoms, 8×8×8 k-mesh, light settings) to 26 min (16 atoms, 128 k-points, light settings) on 16 vCPUs, summing to 2.2 h.", "The learned potential PET-OMat, finite-difference Hessian to precondition DFT's relaxation, 4 runs: from 9 s (4 atoms) to 13 s (8 atoms) on 4 vCPUs (AMD EPYC), summing to 44 s.", "ABINIT, r²SCAN relaxation, 4 runs (spin-polarised): from 4.8 min (4 atoms, 432 k-points, 2 steps) to 35 min (8 atoms, 256 k-points, 3 steps) on 16 vCPUs (AMD EPYC), summing to 78 min.", "ABINIT, r²SCAN single point, with its SCF unconverged, 2 runs (4 atoms, 8×8×8 k-mesh, spin-polarised, light settings): 30 to 33 min each on 16 vCPUs (AMD EPYC).", "ABINIT, check of an input that wasn't run, unfinished: 2 s on 16 vCPUs (AMD EPYC).", "ABINIT, r²SCAN single point with band energies (4 atoms, 14×14×14 k-mesh, bands at 108 k-points, spin-polarised): 6.3 min on 16 vCPUs (AMD EPYC).", "Together these used 74 vCPU-hours."]}}